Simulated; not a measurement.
{"formula": "Bi2Se3", "space_group": "Pnma", "property": "point defect", "of": {"defect": "interstitial Se"}, "method": {"name": "r²SCAN+rVV10 supercell at one k-point, searched from several starting structures in PBEsol, corrected for its size, and set against HSE06's band edges", "program": "VASP 6.6.1, with our DFT code for the band edges and the permittivity, and pydefect 0.10.1 for the correction", "known_error": "This sort of defect wasn't checked systematically, but donors' levels deeper than 0.1 eV were 0.4 eV from measured ones on average, and anion vacancies' 0.6 eV; formation energies were 0.5 eV off for Schottky and Frenkel pairs, nearly all in halides, and a like calculation of neutral oxygen vacancies was 0.8 eV off."}, "notes": ["Charges from +4 to −2 were calculated, in a supercell of 60 atoms whose images lie 11.5 Å apart. There, at one mean-value k-point, away from Γ, VASP relaxed 28 defect structures with PBEsol, and then, with r²SCAN+rVV10, the best at each charge that the defect held. A relaxation stops, often at its first step in the second functional, once it is predicted to gain under 4 meV more in the first or 8 meV in the second, and that gain is counted. One that runs out of steps may have up to 50 meV left. The size correction (after Kumagai and Oba) uses a static permittivity of 19 to 109 by axis.", "Each charge's spin was chosen in PBEsol, at a k-point that splits degenerate levels, so a higher one may be the true one. Only its likeliest places were calculated, so a lower one may have been missed. Only the nearest neighbours are listed, so longer bonds may be left out.", "The remaining notes are on the crystal's structure and ground state.", "A real form can lie above another if it is made at high pressure or temperature. DFT can also misrank two forms, as r²SCAN puts rutile above anatase, and hcp Co above bcc.", "Without spin–orbit coupling, the gap in r²SCAN+rVV10 of a compound of Pb, Bi or Po can be far wider than the real one, as it is in PbTe and Bi₂Te₃.", "With spin–orbit coupling a gap in r²SCAN+rVV10 is usually too narrow, so it needn't be nearer the real one than the gap without."], "caution": "The crystal's structure or ground state is in some doubt; see the notes after the results.", "structure": {"cell": {"a": 11.963, "b": 4.121, "c": 11.541}, "sites": [["Bi", "4c", 0.0147, 0.25, 0.171], ["Bi", "4c", 0.3449, 0.25, 0.9614], ["Se", "4c", 0.0534, 0.25, 0.633], ["Se", "4c", 0.2161, 0.25, 0.3027], ["Se", "4c", 0.3745, 0.25, 0.5531]], "relaxed_in": "r²SCAN+rVV10", "starting_structure": "a measured one from the Crystallography Open Database"}, "values": {"host_band_gap_eV": 1.53, "stable_charges": [4, 2, 0, -2], "further_charges_may_be_stable": true, "transition_levels": [{"charges": "+4/+2", "above_valence_band_eV": 0.21, "below_conduction_band_eV": 1.32}, {"charges": "+2/0", "above_valence_band_eV": 0.66, "below_conduction_band_eV": 0.87}, {"charges": "0/-2", "above_valence_band_eV": 1.26, "below_conduction_band_eV": 0.27}], "formation_energy_with_fermi_level_at_valence_band_top_eV": {"+4": -0.63, "+3": -0.32, "+2": -0.21, "+1": 0.89, "0": 1.1, "-1": 2.78, "-2": 3.62}, "formation_energy_with_fermi_level_in_mid_gap_eV": 1.1, "growth_for_these_energies": {"favours_the_defect": "most", "chemical_potentials_from_elements_at_0_K_eV": {"Se": 0.0}, "in_equilibrium_with": ["elemental Se"]}, "opposite_growth": {"chemical_potentials_from_elements_at_0_K_eV": {"Se": -0.68}, "in_equilibrium_with": ["solid Bi₈Se₉ from the Materials Project"], "adds_to_formation_energy_eV": 0.68}, "capture_of_a_carrier": {"charge_before": -2, "captures": "hole", "zero_phonon_line_eV": 0.84, "relaxation_energy_eV": 0.38, "mean_phonon_energy_meV": 14, "huang_rhys_factor": 27.4, "classical_barrier_to_nonradiative_capture_eV": 0.13, "emission_peak_if_radiative_eV": 0.46, "emission_width_at_300_K_eV": 0.34}}, "ground_state": {"method": "r²SCAN+rVV10", "program": "our DFT code", "energy_above_hull_meV_per_atom": 11, "magnetic_order": "none"}, "notes_on_the_results": {"notes": ["Aligned by the mean electrostatic potential, HSE06's valence-band top lies 0.19 eV below r²SCAN+rVV10's, and its conduction-band bottom 0.08 eV above r²SCAN+rVV10's, whose gap is 1.26 eV with the supercell's settings. These values leave out spin–orbit coupling, which narrows the ground state's gap by 0.48 eV. Unless it is said below, a deep level stays put while those edges move, so its depth changes by that edge's shift.", "The level (+4/+2) takes more than one electron at once (negative U), and there the charge +3 lies 0.10 eV higher. The level (+2/0) takes more than one electron at once (negative U), and there the charge +1 lies 0.44 eV higher. The level (0/−2) takes more than one electron at once (negative U), and there the charge −1 lies 0.42 eV higher.", "At a charge of −2, it has 3 Bi at 2.79 to 2.84 Å and 3 Se at 2.87 to 3.02 Å. At a charge of 0, it has 1 Se at 2.36 Å and 1 Bi at 2.76 Å, and one Se atom has moved 0.7 Å away from it. At a charge of +2, it has 2 Se at 2.41 to 2.50 Å, and one Se atom has moved 0.7 Å away from it. At a charge of +4, it has 3 Se at 2.40 to 2.92 Å and 1 Bi at 2.83 Å, and one Se atom has moved 0.8 Å away from it.", "At a charge of −2 the defect can capture a hole from the valence-band top, which frees 0.84 eV. The atoms then move, by 5.8 amu^½ Å in mass-weighted distance, and give 0.38 eV to phonons, so the emission peaks at 0.46 eV. Of that relaxation, 0.07 eV is the correction for the cell's size, mostly for the ions' polarisation beyond it. The motion and its forces are only those within the cell. By the forces that set off that motion, the phonons' mean energy is 14 meV, and so the Huang–Rhys factor is 27. That makes the band 0.17 eV wide at half its height in the cold, and 0.34 eV at 300 K. The two states' parabolas cross 0.13 eV up, which is the classical barrier to capture without light. Any error in HSE06's gap passes into these energies. This capture is at the level (−1/−2), 0.84 eV above the valence-band top and 0.69 eV below the conduction-band bottom. That isn't among the levels above, since the state at a charge of −1 misses being stable by 0.42 eV where it comes nearest. In that state, with one unpaired electron and 57% of the atoms' spin on two Se and one Bi, it has 3 Se at 2.52 to 3.07 Å and 2 Bi at 2.83 Å. Stiff modes rule the phonons' mean energy, so the Huang–Rhys factor is a lower bound. In our tests in GaN, this method's emission peaks were 0.15 to 0.9 eV too low.", "That near the valence-band top, and at so high a charge, (+4/+2) may not lie in the gap at all, given the error of the correction for the cell's size. That near the conduction-band bottom, and at so high a charge, (0/−2) may not lie in the gap at all, given the error of the correction for the cell's size. The search stops at a charge of +4, though the defect has more electrons to lose. So a level may be missing, and the formation energy too high where the Fermi level is low.", "With the Fermi level less than 0.16 eV above the valence-band top its energy is below zero, so it would form until it had pushed the Fermi level back.", "The remaining notes are on the crystal's structure and ground state.", "The crystal lies 11 meV per atom above another structure of this formula, a measured one (COD 9011965) in space group R-3m.", "The ground state's band edges weren't searched for again with spin–orbit coupling, so its gap with that may be too wide."]}, "run_times": {"this_property": ["Our DFT code, r²SCAN single point (20 atoms, 20 k-points): 21 s on 4 vCPUs (AMD EPYC).", "Our DFT code, r²SCAN single point (20 atoms, 84 k-points): 16 s on 16 vCPUs (AMD EPYC).", "Our DFT code, r²SCAN single point with band energies, 4 runs (20 atoms, 20 k-points): from 13 s (bands at 22 k-points) to 20 s (bands at 55 k-points) on 16 vCPUs (AMD EPYC), summing to 68 s.", "Our DFT code, r²SCAN single point with band energies (20 atoms, 32 k-points, bands at 4 k-points): 22 s on 4 vCPUs (AMD EPYC).", "Our DFT code, HSE06 single point with band energies (20 atoms, 32 k-points, bands at 5 k-points): 4.8 min on 32 vCPUs (AMD EPYC).", "Our DFT code, r²SCAN DFPT Γ-point phonons, permittivity and Born charges with their ground state (20 atoms, 40 k-points, further k-points of its own for the field's response): 4.8 min on 16 vCPUs (AMD EPYC).", "pydefect, finite-size charge corrections, 30 runs: 2 to 4 s each on 4 vCPUs, summing to 64 s.", "Its runs, timed or not, include those on the perfect crystal, and any on an element, but not those behind its hull of competing phases."]}}